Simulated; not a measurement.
{"material": "amorphous Si₅₂B₂₄P₁₇Zn₇ oxide", "nominal_atomic_percent": {"B": 8.29, "O": 65.46, "P": 5.87, "Si": 17.96, "Zn": 2.42}, "how_its_cells_were_made": "The learned potential PET-MAD-S 1.6 cooled 6 melts of about 99 atoms (starting temperature 3800 to 4500 K) at 110 to 120 K/ps, with its pressure corrected to DFT's, to 45% of their starting temperature, and then to 300 K in a few ps. VASP, in r²SCAN+rVV10 without spin, then relaxed each glass's atoms and volume at 0 K. Springs kept the hot anions from pairing. So fast a quench leaves more disorder than a real glass has, and the composition may really crystallise or unmix.", "cell": "Number 6 of 6. One cell's values scatter about the glass's.", "atoms_in_the_cell": {"B": 8, "O": 64, "P": 6, "Si": 17, "Zn": 3}, "structure": {"method": "A learned potential's quench, last relaxed in r²SCAN+rVV10 by our DFT code.", "cubic_cell_side_angstrom": 10.998, "positions_angstrom": {"B": [[0.37, 5.98, 1.83], [4.39, 7.81, 1.41], [6.79, 8.91, 3.32], [1.42, 2.13, 6.26], [5.36, 7.4, 8.46], [10.33, 2.44, 7.5], [3.82, 9.5, 8.73], [0.88, 10.72, 6.25]], "O": [[4.37, 8.83, 2.42], [0.18, 7.15, 7.66], [5.55, 7.12, 1.22], [10.74, 8.17, 5.2], [2.53, 2.79, 0.91], [7.99, 7.0, 0.38], [9.55, 3.41, 7.99], [7.21, 8.78, 2.03], [2.16, 7.51, 5.99], [4.18, 3.84, 3.98], [6.72, 0.76, 10.35], [9.2, 10.18, 9.17], [6.36, 8.85, 10.68], [3.27, 7.56, 0.73], [8.72, 5.8, 8.6], [4.38, 6.32, 6.1], [3.72, 10.63, 8.0], [9.63, 4.17, 3.63], [0.76, 7.19, 2.34], [9.17, 3.79, 10.51], [2.47, 2.72, 5.66], [1.62, 0.8, 6.65], [1.27, 9.27, 0.85], [10.04, 5.71, 1.66], [8.67, 9.65, 4.97], [9.86, 1.24, 10.42], [2.27, 5.28, 4.95], [1.91, 2.4, 9.3], [6.66, 7.37, 8.09], [4.24, 4.07, 7.67], [2.32, 5.77, 8.18], [6.53, 7.86, 4.17], [4.29, 1.87, 10.21], [2.05, 9.22, 3.35], [0.28, 2.78, 6.57], [6.65, 10.21, 3.77], [6.68, 10.4, 6.29], [10.95, 2.78, 1.25], [4.72, 6.37, 9.05], [7.81, 4.67, 1.88], [6.2, 2.6, 8.58], [0.07, 5.13, 9.4], [1.65, 3.26, 3.3], [3.45, 4.42, 10.14], [6.25, 3.15, 0.34], [1.06, 9.57, 6.96], [6.38, 2.87, 3.08], [1.28, 7.36, 10.05], [10.52, 9.49, 2.94], [8.01, 6.59, 6.04], [0.08, 10.8, 5.16], [10.18, 1.12, 7.91], [5.81, 2.96, 5.82], [1.32, 5.08, 1.5], [3.07, 9.34, 9.86], [4.7, 8.6, 8.17], [7.99, 1.11, 4.88], [3.98, 9.56, 4.85], [6.42, 5.16, 4.42], [0.63, 10.75, 9.43], [6.71, 4.82, 7.37], [8.52, 6.45, 3.45], [8.42, 2.17, 1.44], [3.42, 7.21, 3.93]], "P": [[3.49, 8.77, 3.7], [7.48, 10.75, 5.03], [6.89, 7.88, 0.75], [3.14, 6.5, 5.36], [9.03, 5.15, 2.73], [10.23, 0.28, 9.26]], "Si": [[2.2, 8.4, 10.83], [7.56, 6.14, 7.53], [1.33, 3.46, 1.72], [3.01, 2.86, 10.35], [0.96, 6.34, 8.84], [9.58, 4.55, 9.14], [7.32, 6.49, 4.57], [3.71, 5.15, 8.74], [5.91, 2.07, 10.12], [2.66, 3.74, 4.44], [5.75, 3.55, 7.35], [7.16, 3.16, 1.68], [5.76, 3.68, 4.35], [10.2, 9.57, 4.54], [9.61, 2.51, 0.41], [0.82, 8.78, 2.31], [0.71, 8.06, 6.47]], "Zn": [[4.88, 10.06, 6.51], [2.22, 0.65, 8.7], [7.48, 10.16, 9.92]]}}, "density": {"method": "The volume that VASP's r²SCAN+rVV10 gave after the learned potential's quench.", "known_error": "It was 4% from the measured density (root mean square) in 45 oxide glasses and dense films.", "g_per_cm3": 2.46}, "thermal_conductivity": {"method": "Calculated by the harmonic theory of Allen and Feldman, in r²SCAN+rVV10 without spin, by our plane-wave PAW DFT code. That relaxed the cell's atoms again at its volume, to 0.003 eV/Å, and found its force constants by perturbation theory, at 500 eV and Γ. They were interpolated to 4×4×4 wavevectors, with the long-ranged forces of the Born charges. A mode's diffusivity sums its couplings to the others by the heat flux, and we gave that sum's delta function a Gaussian's standard deviation of 1.6 meV, which is four spacings of the lower half of the modes. The modes have Bose–Einstein statistics, and the structure is frozen at every temperature. Anharmonicity, the long free paths of sound waves, any electrons' heat and a film's interfaces are left out.", "known_error": "It usually reads low, and it failed its check on films. For about 55 bulk oxide glasses at room temperature, it gave a median 0.8 of the measured value, and 0.65 to 1.1 for eight in ten. About a quarter of those were measured as diffusivities, which we multiplied by our own heat capacities. For 19 oxide and nitride films the median was 0.8 too, but that range was 0.5 to 1.6, and it predicted the changes between one laboratory's films no better than assuming none. In–Zn and In–Ga–Zn oxides read 0.45 to 0.75, and no oxide of Hf or Zr could be checked. Other temperatures are nearly unchecked, and the cold values can be much lower still, as Si₃N₄'s was at 100 K.", "at_300_k_w_per_m_k": 0.667, "along_x_y_and_z_at_300_k_w_per_m_k": [0.743, 0.452, 0.807], "by_temperature_w_per_m_k": {"100 K": 0.346, "150 K": 0.466, "200 K": 0.552, "250 K": 0.617, "300 K": 0.667, "400 K": 0.74, "500 K": 0.787, "600 K": 0.82}}, "dielectric_response": {"method": "Perturbation theory in r²SCAN+rVV10 by our DFT code, on a shifted 2×2×2 mesh, with the ions' part from the harmonic modes at Γ. One soft mode can dominate that part in a cell.", "known_error": "These weren't themselves checked against measurements. In 356 oxide cells both constants were a median 2% above those of a method in VASP, whose static constant erred by about 25% against measured oxides. That one was 1.6 to 1.8 times too high for five of nine films with much La or Zr, and only 0.4 to 0.6 of the four highest measured constants, those of Nb₂O₅, SrTa₂O₆, LaLuO₃ and a bismuth borate.", "electronic_dielectric_constant": 2.28, "static_dielectric_constant": 4.54, "mean_born_charges_e": {"B": 2.27, "O": -1.57, "P": 3.38, "Si": 3.29, "Zn": 2.03}}, "run_times": ["r²SCAN+rVV10 relaxation, perturbation theory with a field and Allen–Feldman sums in our DFT code (98 atoms): 410 s on 16 vCPUs (AMD EPYC)."]}